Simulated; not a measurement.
{"formula": "V6W2Al", "space_group": "C2/m", "property": "Bader charges", "method": {"name": "r²SCAN, with Bader's analysis of the density", "program": "our DFT code", "known_error": "In our tests on over 100 crystals, our DFT code's and VASP's mean charges of an element differed by 0.01 e in the median, and by about 0.3 e at most, in perchlorates, where our DFT code's match a calculation with all the electrons."}, "notes": ["A Bader charge is not an oxidation state: in a salt it's usually smaller, and in an alloy it also counts how the atoms share the space.", "Our own script averages the atoms' charges, and gives any maximum of the density on a bond between two like atoms of a non-metal or metalloid to those atoms.", "Electrons between the atoms, as in an electride, count as an atom's unless the density has a maximum there.", "The values leave out spin–orbit coupling."], "caution": "The crystal's structure or ground state is in some doubt; see the notes after the results.", "structure": {"cell": {"a": 12.439, "b": 4.333, "c": 5.015, "beta": 110.42}, "sites": [["V", "4i", 0.2264, 0, 0.1127], ["V", "4i", 0.337, 0, 0.6727], ["V", "4i", 0.4422, 0, 0.2322], ["W", "4i", 0.1144, 0, 0.564], ["Al", "2a", 0, 0, 0]], "relaxed_in": "r²SCAN", "starting_structure": "a calculated one from the Alexandria database"}, "values": {"mean_charges_e": {"V": 0.41, "W": -1.44, "Al": 0.45}, "mean_basin_volumes_Å3": {"V": 12.0, "W": 21.5, "Al": 11.7}}, "ground_state": {"method": "r²SCAN", "program": "our DFT code", "energy_above_hull_meV_per_atom": 93, "magnetic_order": "antiferromagnetic", "kind_of_order_is_decided_in_this_method": false}, "notes_on_the_results": {"notes": ["The remaining notes are on the crystal's structure and ground state.", "The magnetic order is undecided, since the lowest states are too close to rank with confidence. DFT often gives a metal weak moments that the real one lacks, so this one's may not be real."]}, "run_times": {"this_property": ["Our DFT code, r²SCAN single point with Bader charges (9 atoms, 800 k-points, spin-polarised): 3.6 min on 16 vCPUs (AMD EPYC)."]}}